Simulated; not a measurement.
{"formula": "Cs2VH4F10", "space_group": "P2_1/c", "property": "relaxed structure and formation energy", "method": {"name": "r²SCAN+U (U = 1 eV on V)", "program": "dft", "known_error": "On oxides and halides with a U in our tests, it missed measured formation enthalpies by 0.03 eV per atom and volumes by 1% on average. Its competing phases and elements may have used any of our builds. Put on one zero, their energies agreed within 0.13 meV per atom in nine of ten, but about one magnetic run in fifty ended in another state."}, "notes": ["A learned potential took the relaxation's first steps, and DFT finished it. No distortion of lower symmetry was looked for, except any that an order of spins or orbitals brings, so the crystal may be unstable against one.", "The hull is built from a list of measured and predicted phases of these elements, in the same method. Most of those were relaxed by a learned potential and then loosely by DFT, which in a few left the potential's cell as it was.", "The energies of the metals with a U, and of O₂, F₂ and Cl₂, each have a shift that is fitted to measured formation enthalpies.", "In our tests on fluorides of Cr and Co, the method favoured the metal's higher valence by about 0.2 eV per metal atom, which bears on the energy above the hull.", "The formation energy leaves out zero-point energy, which matters with so much hydrogen.", "A label such as H1 counts that element's sites, in the structure's order.", "The formation energy is relative to bcc Cs, V's fitted energy, H₂ molecules and F₂'s fitted energy.", "Our list of phases has no other structure of this formula, so none was compared.", "In our tests on five chlorides and bromides, the gap in r²SCAN with a U was up to 1.5 eV too narrow. We have tested no fluoride, whose gap may be several eV too narrow.", "r²SCAN+U can choose the wrong magnetic order, or give one to a crystal that really has none.", "A U can give moments to a compound with one d electron that really has none, as it does the metal SrVO₃, and VO₂, whose ions really pair."], "caution": "Some of these results are doubtful; see the notes after them.", "values": {"formation_energy_eV_per_atom": -2.492, "energy_above_hull_meV_per_atom": 0, "band_gap_eV": 1.61, "gap_is_direct": true, "least_direct_gap_eV": 1.61, "density_g_per_cm3": 3.38, "volume_Å3_per_atom": 14.75, "magnetic_order": "ferromagnetic", "kind_of_order_is_decided_in_this_method": false, "net_moment_μB_per_formula_unit": 1.0, "dimensions_of_bonding": 3, "is_polar": false, "nearest_neighbours_Å": {"H–F": 0.96, "V–F": 1.79, "Cs–F": 3.08}, "neighbours": {"Cs": "12 F at 3.08 to 3.36 Å [1 more F at 3.92 Å]", "V": "6 F (2 at 1.79, 2 at 1.88 and 2 at 1.89 Å) [VF₆ octahedron]", "H1 and H2": "1 F at 0.96 Å, facing 1 F at 1.49 Å (F–H···F 173 to 176°)", "F1": "1 H at 1.49 Å (bonded to another atom), 1 V at 1.88 Å and 1 Cs at 3.11 Å", "F2": "1 H at 1.49 Å (bonded to another atom), 1 V at 1.89 Å and 2 Cs at 3.21 and 3.36 Å", "F3": "1 V at 1.79 Å and 3 Cs (1 at 3.08, 1 at 3.12 and 1 at 3.17 Å)", "F4 and F5": "1 H at 0.96 Å and 3 Cs at 3.12 to 3.32 Å"}, "shortest_distances_of_other_pairs_Å": {"Cs–V": 3.89}, "lowest_mixture_of_other_formulas": [{"formula": "CsH4F5", "space_group": "I4_1/a", "share_of_atoms": 0.588, "formation_energy_eV_per_atom": -2.007, "structure_is_by_analogy": true}, {"formula": "CsVF5", "space_group": "Pmc2_1", "share_of_atoms": 0.412, "formation_energy_eV_per_atom": -3.159, "structure_is_by_analogy": true}], "energy_above_that_mixture_meV_per_atom": -11}, "structure": {"cell": {"a": 7.626, "b": 7.054, "c": 10.404, "beta": 116.34}, "sites": [["Cs", "4e", 0.3618, 0.2188, 0.8336], ["V", "2a", 0, 0, 0], ["H", "4e", 0.1765, 0.5989, 1.0017], ["H", "4e", 0.2221, 0.7049, 0.7695], ["F", "4e", 0.0252, 0.7497, 0.4485], ["F", "4e", 0.051, 0.5809, 0.6861], ["F", "4e", 0.257, 0.0365, 0.0599], ["F", "4e", 0.2811, 0.5073, 0.0362], ["F", "4e", 0.3422, 0.7253, 0.3202]], "relaxed_in": "r²SCAN+U (U = 1 eV on V)", "before_relaxation": {"source": "a guess, made by putting other elements into another crystal's structure, and relaxing or resizing it with learned potentials", "space_group": "P2_1/c", "cell": {"a": 7.732, "b": 7.171, "c": 10.637, "beta": 117.19}, "sites": [["Cs", "4e", 0.359, 0.2242, 0.8368], ["V", "2a", 0, 0, 0], ["H", "4e", 0.1732, 0.6138, 0.9943], ["H", "4e", 0.2242, 0.7108, 0.7651], ["F", "4e", 0.0232, 0.741, 0.4391], ["F", "4e", 0.0558, 0.5883, 0.6822], ["F", "4e", 0.2544, 0.0425, 0.0587], ["F", "4e", 0.2734, 0.5185, 0.0287], ["F", "4e", 0.3406, 0.7148, 0.3153]]}}, "notes_on_the_results": {"notes": ["The lowest orders that were compared lie within 1 meV per magnetic atom of each other, so in this method the crystal would order only below about 10 K, if at all, unless other pairs of spins couple more strongly.", "The relaxed crystal is itself among the listed phases, one built by analogy with a form of Cs₂CrH₄F₁₀.", "The magnetic order is undecided, since the lowest states are too close to rank with confidence.", "Occupations of the d shells' natural orbitals, out of 1 for each spin, with U = 1 eV on V: V, majority 0.99, 0.31, 0.26, 0.20, 0.19 and minority 0.28, 0.25, 0.17, 0.16, 0.12.", "The electrons with a U may settle in several states, and this is the lowest that a search found in this cell.", "The band gap is direct, at Γ. Both edges of the gap belong to the majority spin. The conduction bands are as low at the zone-boundary point k = (0.5, 0, 0), to within 0.01 eV. Here k is in the reciprocal axes of the conventional cell."]}, "run_times": {"relaxation_and_ground_state": ["The learned potential PET-OMat, first guess at the structure, which DFT may not use (34 atoms): 12 s on 4 vCPUs (Intel Xeon).", "r²SCAN+U single point, 16 runs (spin-polarised): from 11 s (34 atoms, 24 k-points) to 1.7 min (68 atoms, 50 k-points) on 16 vCPUs, summing to 7.6 min.", "r²SCAN+U single point, 3 runs (34 atoms, light settings): from 24 s (24 k-points) to 34 s (12 k-points, spin-polarised) on 4 vCPUs (Intel Xeon), summing to 82 s.", "r²SCAN+U search for the lowest filling of the orbitals, 2 runs (34 atoms, 6 k-points, spin-polarised, light settings): 50 s to 2.8 min each on 4 vCPUs (Intel Xeon).", "r²SCAN+U relaxation (34 atoms, 24 k-points, spin-polarised, 7 steps): 19 s on 16 vCPUs (AMD EPYC).", "r²SCAN+U single point with band energies, 2 runs (34 atoms, 100 k-points, spin-polarised): 35 s (bands at 56 k-points) and 36 s (bands at 23 k-points) on 16 vCPUs.", "Together these used 2.8 vCPU-hours."]}}